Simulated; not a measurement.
{"formula": "C14H24AuKN2O6S2", "space_group": "P-1", "property": "spin–orbit splittings at the band edges", "method": {"name": "r²SCAN with spin–orbit coupling", "program": "dft", "known_error": "In our tests on 11 semiconductors with no atom heavier than tellurium, r²SCAN's split-off energies were typically 5% under the measured ones (in Carrier and Wei, arXiv:cond-mat/0403409), while its gaps are usually too narrow, and its spin splittings have had only one test against measurement (Sakano et al., arXiv:1205.3005)."}, "notes": ["The bands, and so the gap, were made self-consistent with spin–orbit coupling, with no atom moved.", "The crystal has an inversion, which with time reversal keeps every level twofold, so no band's spins are split.", "Coordinates of k are in the reciprocal axes of the conventional cell.", "The remaining notes are on the crystal's structure and ground state.", "In our tests on compounds of Rh, Ir, Pd, Pt or Au with oxygen or a halogen, the gap in r²SCAN+rVV10 was typically 30 to 50% narrower than HSE06's, which may itself be too wide."], "values": {"r²SCAN_gap_without_the_coupling_eV": 3.84, "r²SCAN_gap_with_the_coupling_eV": 3.8, "valence_top_at": "near k = (0.13, 0.38, 0.04)", "conduction_bottom_at": "Γ", "valence_spin_splitting_meV": 0, "valence_spin_splitting_coefficient_α_eV_Å": 0, "conduction_spin_splitting_meV": 0, "conduction_spin_splitting_coefficient_α_eV_Å": 0}, "structure": {"cell": {"a": 7.046, "b": 7.996, "c": 10.222, "alpha": 74.93, "beta": 70.05, "gamma": 72.86}, "sites": [["K", "1a", 0, 0, 0], ["Au", "1h", 0.5, 0.5, 0.5], ["C", "2i", 0.0759, 0.6638, 0.298], ["C", "2i", 0.1034, 0.823, 0.3355], ["C", "2i", 0.1126, 0.4241, 0.8127], ["C", "2i", 0.2309, 0.0822, 0.2393], ["C", "2i", 0.2804, 0.3546, 0.8854], ["C", "2i", 0.3358, 0.1885, 0.103], ["C", "2i", 0.3951, 0.7896, 0.6737], ["O", "2i", 0.079, 0.2801, 0.7733], ["O", "2i", 0.2048, 0.2411, 0.0137], ["O", "2i", 0.2052, 0.927, 0.2103], ["N", "2i", 0.2822, 0.817, 0.7838], ["H", "2i", 0.0304, 0.5102, 0.1164], ["H", "2i", 0.0299, 0.5676, 0.3947], ["H", "2i", 0.0485, 0.0976, 0.614], ["H", "2i", 0.0783, 0.162, 0.2882], ["H", "2i", 0.1605, 0.5237, 0.7184], ["H", "2i", 0.197, 0.7781, 0.4103], ["H", "2i", 0.2235, 0.5976, 0.2306], ["H", "2i", 0.3258, 0.045, 0.3125], ["H", "2i", 0.3166, 0.4679, 0.9067], ["H", "2i", 0.3616, 0.3057, 0.1259], ["H", "2i", 0.4221, 0.2812, 0.8182], ["H", "2i", 0.4881, 0.1108, 0.0517], ["S", "2i", 0.438, 0.2395, 0.4842]], "relaxed_in": "r²SCAN+rVV10", "starting_structure": "a measured one from the Crystallography Open Database"}, "ground_state": {"method": "r²SCAN+rVV10", "program": "dft", "energy_above_hull_meV_per_atom": 238, "magnetic_order": "none"}, "notes_on_the_results": {"notes": ["Without the coupling, neither edge is a threefold level that lies clear of the other bands, so no split-off energy is given."]}, "run_times": {"this_property": ["r²SCAN single point, 2 runs (50 atoms): 11 s (18 k-points) and 31 s (90 k-points) on 16 vCPUs (AMD EPYC).", "r²SCAN single point with band energies, 2 runs (50 atoms, 18 k-points): 14 s (bands at 31 k-points) and 18 s (bands at 85 k-points) on 16 vCPUs (AMD EPYC).", "r²SCAN+SOC single point with band energies (50 atoms, 18 k-points, with a search for the band edges over many further k-points): 38 s on 16 vCPUs (AMD EPYC).", "Together these used 30 vCPU-minutes."]}}